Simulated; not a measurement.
{"fragment": "CH3CH2OH", "formula": "C2H6O", "covered_by": "CO*, 10 in the cell, or 9.9 a nm²", "face": "Rh(111)", "about": "Part of a network of reactions for the thermal atomic layer deposition of Rh on itself. The slab was cut from the crystal at rev-vdW-DF2's lattice (a = 3.811 Å), and is 6.6 Å thick, with its lowest 50% of atoms held. In rev-vdW-DF2's tests of this slab with Cl, CO and an adatom, a finer k-mesh than the energies' moved an energy of adsorption by up to 0.01 eV (0.6%), a wider cell (where the site was the same) by 0.04 eV (2.1%), and more held layers by 0.06 eV (3.0%), where the percentages are of those energies' mean size. The clean slab has no moment in rev-vdW-DF2, but r²SCAN+rVV10 has a magnetic state that is 3 meV an atom lower, which isn't used.", "method": "Plane-wave PAW DFT in our DFT code. rev-vdW-DF2 made the structures and vibrations, from starts that learned potentials proposed, and r²SCAN+rVV10, optB88-vdW and RPBE are single points on those structures. optB88-vdW is close kin to rev-vdW-DF2, so their agreement shows little. RPBE has no dispersion, so it binds large fragments too weakly, to the slab and to each other. A star marks what is adsorbed. Energies are electronic, with no zero-point energy unless they say so. PET-MAD ran with D3 dispersion. The slab is Rh64, with its lowest 32 atoms held, in a cell of 1.01 nm² by 25 Å, with a dipole correction. Its k-mesh is 2×2 shifted for structures and 3×3 shifted for energies, which are extrapolated from a Gaussian smearing of 0.2 eV. Each energy had a search for lower electronic states. rev-vdW-DF2's also tested for a magnet, and the other methods have spin only where it found one. In a bond or a structure the slab's atoms are marked (s) and the layer's (l), and z is from the slab's highest atom under the layer alone. Atoms count as bonded within 1.22 times the sum of their covalent radii plus 0.1 Å, and hollows of different stacking aren't told apart. Wavenumbers are with the slab held still, so by the reduced mass the stretch of a bond to one of its atoms is too low, by up to about half where that atom is much the lighter. The layer is held still too, so the stretch of a heavy atom's bond to one of its light atoms can be several times too low. The layer's copies are spectators, and whatever the equation names is added to them. Every structure has that same count, which stay whole on the slab but are arranged anew, and its energy is taken against the layer alone, as its own search arranged it, which needn't be the lowest way. What is added can squeeze the spectators into the rest of a small cell, which can cost more than on a wide face at this coverage. Only a metal atom that is added, bare or in a complex, may bond to spectators, and not if one of its ligands is their like. Any other bond to one counts as another species, and so as another step. Whether such a layer would form, or last at a process's temperature, isn't tested here.", "the_layer_alone_in_rev-vdW-DF2": {"copies_by_their_bonds": {"C to 3 Rh": 6, "C to 2 Rh": 2, "C to 1 Rh": 2}}, "known_errors": ["Against 9 binding energies of H, O and small molecules on Ru, Rh and Ir, derived from measurements, the mean absolute error was 0.33 eV (29% of the mean size) in rev-vdW-DF2, 0.49 (43%) in r²SCAN+rVV10, 0.33 (29%) in optB88-vdW and 0.29 (25%) in RPBE. In rev-vdW-DF2, all of them were too strong. RPBE's error is mostly that of NH₃ and two alkanes, which it binds too weakly or not at all. In rev-vdW-DF2, 7 differences between them of over 0.2 eV (0.61 on average) were 25% off, and 100% had the right sign. So rev-vdW-DF2 missed our pass mark (0.2 eV and 25%, with differences under 50% off and 85% right in sign). Trends between faces are barely tested. No measured case had a halogen, a precursor or a large ligand, or was on Mo or a compound.", "That check is of clean faces. Among spectators only two values were checked, water's binding among O on Ru and CO's barrier to burning among O on Rh (with 0.44 of a layer, against the measured 0.5), and the mean absolute error was 0.18 eV (20% of the mean size) in rev-vdW-DF2, 0.33 (37%) in r²SCAN+rVV10, 0.18 (21%) in optB88-vdW and 0.27 (30%) in RPBE. These are too few for a pass.", "A lower arrangement may exist. A fragment that is no step's reactant has seldom had such a start.", "Of 161 random states and tops on covered faces, a search twice as long from another seed found one lower by over 0.1 eV for 29 (18%), by 1.12 eV at most, and only a higher one for 25. It found one for 1 of the 2 that had none.", "In 14 random cases with no spin in the narrower cells, VASP's r²SCAN+rVV10 gave the saddles' heights over their two ends within 0.008 eV of this program's on average (1.0% of their mean size), and 0.04 eV at worst."], "search": "The learned potential PET-MAD relaxed 72 starts, and then 32 changes to the lowest. Another learned potential relaxed the lowest again. DFT relaxed 5 of the proposed structures.", "reaction": "CH3CH2OH(g) → CH3CH2OH*", "its_energy_eV": {"covered": {"rev-vdW-DF2": -0.77, "r²SCAN+rVV10": -1.03, "optB88-vdW": -0.84, "RPBE": 0.54, "range": "1.57 eV, 197% of their mean size (0.26 eV without RPBE)", "signs": "differ, but only by RPBE's"}, "clean": {"rev-vdW-DF2": -0.75, "r²SCAN+rVV10": -0.95, "optB88-vdW": -0.81, "RPBE": 0.05}}, "rise_from_the_clean_face_eV": {"rev-vdW-DF2": -0.01, "r²SCAN+rVV10": -0.08, "optB88-vdW": -0.03, "RPBE": 0.49, "range": "0.57 eV, 374% of their mean size (0.07 eV without RPBE)", "signs": "differ, but only by RPBE's"}, "in_rev-vdW-DF2": {"bonded": "O to 1 Rh", "bonded_on_the_clean_face": "O to 1 Rh", "bonds_to_the_slab_Å": {"O8–Rh(s)": [2.22]}, "own_bonds_Å": {"C1–H2": 1.1, "C1–H3": 1.1, "C1–H4": 1.1, "C1–C5": 1.51, "C5–H6": 1.09, "C5–H7": 1.1, "C5–O8": 1.47, "O8–H9": 0.98}, "bader_charge_e": 0.16, "bader_charges_e": {"C1": 0.03, "H2": 0.04, "H3": 0.02, "H4": 0.01, "C5": 0.42, "H6": 0.06, "H7": 0.04, "O8": -1.05, "H9": 0.59}, "work_function_eV": {"the_layer_alone": 7.07, "with_it": 6.33}, "wavenumbers_cm-1": "86 120 127 149 155 207 276 432 462 794 835 976 1062 1106 1243 1330 1366 1381 1436 1440 1457 2950 2997 3012 3049 3067 3478", "to_the_nearest_spectators_Å": ["H9–O(l) 1.96", "H6–O(l) 2.12", "H7–O(l) 2.49"], "structure_Å": "C1 0.00 0.00 4.46; H2 0.55 0.93 4.26; H3 -0.65 0.15 5.33; H4 0.72 -0.80 4.72; C5 -0.86 -0.41 3.28; H6 -1.43 -1.32 3.51; H7 -1.56 0.38 2.98; O8 -0.02 -0.67 2.11; H9 0.73 -1.23 2.41; Rh(s) -0.23 -0.71 -0.11; O(l) 2.42 -2.22 2.49; O(l) -2.90 -2.47 2.49; O(l) -0.25 2.42 2.44"}, "run_times": ["a search for a fragment's layers with the learned potential PET-MAD (104 atoms): 1,546 s on 16 vCPUs (AMD EPYC).", "anneals by molecular dynamics, and relaxations with a learned potential, and not DFT (84 atoms): 80 s on one shared H100.", "relaxations with a learned potential, and not DFT, 2 runs (84 to 93 atoms): 2 s each on one shared H100.", "rev-vdW-DF2 relaxation of a slab in our DFT code, 9 runs (84 to 93 atoms): 51 to 1,008 s each on 16 vCPUs (AMD EPYC, Intel Xeon).", "rev-vdW-DF2 single point on a slab in our DFT code, with a search for lower electronic states, 3 runs (84 to 93 atoms): 80 to 533 s each on 16 vCPUs (AMD EPYC, Intel Xeon).", "a search for a fragment's poses with the learned potential PET-MAD (73 atoms): 533 s on 16 vCPUs (AMD EPYC).", "a search for a fragment's poses among spectators with the learned potential PET-MAD (93 atoms): 644 s on 16 vCPUs (Intel Xeon).", "r²SCAN+rVV10 single point on a slab in our DFT code, with a search for lower electronic states, 2 runs (84 to 93 atoms): 171 to 221 s each on 16 vCPUs (AMD EPYC).", "optB88-vdW single point on a slab in our DFT code, with a search for lower electronic states, 2 runs (84 to 93 atoms): 48 to 91 s each on 16 vCPUs (AMD EPYC).", "RPBE single point on a slab in our DFT code, with a search for lower electronic states, 2 runs (84 to 93 atoms): 43 to 106 s each on 16 vCPUs (AMD EPYC, Intel Xeon).", "rev-vdW-DF2 force constants of an adsorbate by finite differences in our DFT code, 2 runs (93 atoms): 520 to 775 s each on 16 vCPUs (AMD EPYC)."]}